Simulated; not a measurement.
{"formula": "BaIrIn4", "space_group": "Pmma", "property": "vacancy", "of": {"defect": "Ir vacancy", "charge": 0}, "method": {"name": "r²SCAN supercell, relaxed in a fixed cell", "program": "dft", "known_error": "In 25 pure metals the vacancy's energy was 0.3 eV from the measured one on average and up to 1.1 eV off; no alloy or metallic compound was checked, and of magnetic compounds only two oxides, whose O vacancies were 0.3 and 0.9 eV too high."}, "notes": ["It is in a supercell of 48 atoms that repeats every 11.8 Å.", "In the compound the chemical potential of Ir is at most its element's, and wherever it is lower, the vacancy costs less by as much.", "The values leave out spin–orbit coupling."], "structure": {"cell": {"a": 8.705, "b": 4.416, "c": 8.006}, "sites": [["Ba", "2e", 0.25, 0, 0.395], ["Ir", "2e", 0.25, 0, 0.8191], ["In", "2a", 0, 0, 0], ["In", "2f", 0.25, 0.5, 0.0567], ["In", "4j", 0.0695, 0.5, 0.7055]], "relaxed_in": "r²SCAN", "starting_structure": "a measured one from the Crystallography Open Database"}, "values": {"formation_energy_with_its_atom_put_in_its_element_eV": 1.24, "the_same_with_no_atom_moved_eV": 1.53, "element_as": "fcc Ir (space group Fm-3m)", "change_of_net_moment_muB": 0.0}, "ground_state": {"method": "r²SCAN", "program": "dft", "energy_above_hull_meV_per_atom": 2, "magnetic_order": "none"}, "notes_on_the_results": {"notes": ["Relaxing moves the nearest atoms: 8 In by between 0.28 Å inwards and 0.07 Å outwards.", "A learned potential (PET-OMat) gave DFT its first guess, and found no other low minimum by pushing the atoms around this vacancy."]}, "run_times": {"this_property": ["The learned potential PET-OMat, relaxations of a supercell with a vacancy (47 atoms, 1 defect position): 28 s on 16 vCPUs (Intel Xeon).", "r²SCAN relaxation in a fixed cell, 2 runs (16 k-points, 4 steps): 23 s (48 atoms) and 35 s (47 atoms) on 16 vCPUs (AMD EPYC).", "r²SCAN single point, 5 runs: from 17 s (47 atoms, 16 k-points) to 97 s (47 atoms, 5×5×5 k-mesh) on 16 vCPUs (AMD EPYC), summing to 3.8 min.", "r²SCAN single point (12 atoms, 64 k-points): 15 s on 4 vCPUs (AMD EPYC).", "Together these used 85 vCPU-minutes.", "Its runs, timed or not, include those on the perfect crystal, but not any shared ones behind its element's energy."]}}